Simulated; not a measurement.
{"series": "Guests making the same hops into vacancies of amorphous Co₅₅W₄₅: hop 2, between sites of W", "what_changes": "the guest", "about": "These values are gathered from the members' own records, and the series may have further members that aren't given here. A pair of members is compared in the methods that have both. The methods disagree on it if two put it in opposite orders, each by more than any stated margin, and it's otherwise too close to tell if one is within that margin. Signs are counted likewise. A percentage is null where the mean size is within the margin. Agreement between methods doesn't show that they're right.", "quantities": [{"quantity": "the energy of putting the guest on that site, against both elements, in eV", "methods_and_checks": ["Plane-wave PAW DFT, on paths that a learned potential proposed, in cells of 100 to 120 atoms that learned potentials quenched. The other methods are single points on them, and PBEsol's and RPBE's are scaled to their own volumes. This missed its check. In 14 cases in glasses of metals alone, changes between guests in the main method's mean activation over the host's own atom were set against those in measured activation energies of diffusion (Hahn et al., 1987; Dörner and Mehrer, 1991; Sharma et al., 1994; Faupel et al., 2003). They were off by a mean of 0.28 eV, or 99% of their measured size, and 3 of the 6 over 0.3 eV had the right sign. No barrier, binding, substitution energy or vacancy's energy was checked by itself. Sites differ, and one guest's barriers in one host scatter by a median 60% of their mean."], "members": [{"member": "Li"}, {"member": "Be"}, {"member": "B"}, {"member": "Na"}, {"member": "Mg"}, {"member": "Al"}, {"member": "Si"}, {"member": "P"}, {"member": "K"}, {"member": "Ti"}, {"member": "V"}, {"member": "Cr"}, {"member": "Mn"}, {"member": "Fe"}, {"member": "Co"}, {"member": "Ni"}, {"member": "Cu"}, {"member": "Zn"}, {"member": "Ga"}, {"member": "Ge"}, {"member": "Y"}, {"member": "Zr"}, {"member": "Nb"}, {"member": "Mo"}, {"member": "Ru"}, {"member": "Rh"}, {"member": "Pd"}, {"member": "Ag"}, {"member": "In"}, {"member": "Sn"}, {"member": "Sb"}, {"member": "La"}, {"member": "Hf"}, {"member": "Ta"}, {"member": "Re"}, {"member": "Ir"}, {"member": "Pt"}, {"member": "Au"}, {"member": "Bi"}]}, {"quantity": "the guest's binding to the vacancy, positive where they attract, in eV", "methods_and_checks": ["Plane-wave PAW DFT, on paths that a learned potential proposed, in cells of 100 to 120 atoms that learned potentials quenched. The other methods are single points on them, and PBEsol's and RPBE's are scaled to their own volumes. This missed its check. In 14 cases in glasses of metals alone, changes between guests in the main method's mean activation over the host's own atom were set against those in measured activation energies of diffusion (Hahn et al., 1987; Dörner and Mehrer, 1991; Sharma et al., 1994; Faupel et al., 2003). They were off by a mean of 0.28 eV, or 99% of their measured size, and 3 of the 6 over 0.3 eV had the right sign. No barrier, binding, substitution energy or vacancy's energy was checked by itself. Sites differ, and one guest's barriers in one host scatter by a median 60% of their mean."], "members": [{"member": "Li"}, {"member": "Be"}, {"member": "B"}, {"member": "Na"}, {"member": "Mg"}, {"member": "Al"}, {"member": "Si"}, {"member": "P"}, {"member": "K"}, {"member": "Ti"}, {"member": "V"}, {"member": "Cr"}, {"member": "Mn"}, {"member": "Fe"}, {"member": "Co"}, {"member": "Ni"}, {"member": "Cu"}, {"member": "Zn"}, {"member": "Ga"}, {"member": "Ge"}, {"member": "Y"}, {"member": "Zr"}, {"member": "Nb"}, {"member": "Mo"}, {"member": "Ru"}, {"member": "Rh"}, {"member": "Pd"}, {"member": "Ag"}, {"member": "In"}, {"member": "Sn"}, {"member": "Sb"}, {"member": "La"}, {"member": "Hf"}, {"member": "Ta"}, {"member": "Re"}, {"member": "Ir"}, {"member": "Pt"}, {"member": "Au"}, {"member": "Bi"}]}, {"quantity": "the hop's barrier, in eV", "methods_and_checks": ["Plane-wave PAW DFT, on paths that a learned potential proposed, in cells of 100 to 120 atoms that learned potentials quenched. The other methods are single points on them, and PBEsol's and RPBE's are scaled to their own volumes. This missed its check. In 14 cases in glasses of metals alone, changes between guests in the main method's mean activation over the host's own atom were set against those in measured activation energies of diffusion (Hahn et al., 1987; Dörner and Mehrer, 1991; Sharma et al., 1994; Faupel et al., 2003). They were off by a mean of 0.28 eV, or 99% of their measured size, and 3 of the 6 over 0.3 eV had the right sign. No barrier, binding, substitution energy or vacancy's energy was checked by itself. Sites differ, and one guest's barriers in one host scatter by a median 60% of their mean."], "members": [{"member": "Li"}, {"member": "Be"}, {"member": "B"}, {"member": "Na"}, {"member": "Mg"}, {"member": "Al"}, {"member": "Si"}, {"member": "P"}, {"member": "K"}, {"member": "Ti"}, {"member": "V"}, {"member": "Cr"}, {"member": "Mn"}, {"member": "Fe"}, {"member": "Co"}, {"member": "Ni"}, {"member": "Cu"}, {"member": "Zn"}, {"member": "Ga"}, {"member": "Ge"}, {"member": "Y"}, {"member": "Zr"}, {"member": "Nb"}, {"member": "Mo"}, {"member": "Ru"}, {"member": "Rh"}, {"member": "Pd"}, {"member": "Ag"}, {"member": "In"}, {"member": "Sn"}, {"member": "Sb"}, {"member": "La"}, {"member": "Hf"}, {"member": "Ta"}, {"member": "W"}, {"member": "Re"}, {"member": "Ir"}, {"member": "Pt"}, {"member": "Au"}, {"member": "Bi"}]}, {"quantity": "the energy of forming the vacancy beside the guest and making the hop, over that for the host's own atom, in eV", "methods_and_checks": ["Plane-wave PAW DFT, on paths that a learned potential proposed, in cells of 100 to 120 atoms that learned potentials quenched. The other methods are single points on them, and PBEsol's and RPBE's are scaled to their own volumes. This missed its check. In 14 cases in glasses of metals alone, changes between guests in the main method's mean activation over the host's own atom were set against those in measured activation energies of diffusion (Hahn et al., 1987; Dörner and Mehrer, 1991; Sharma et al., 1994; Faupel et al., 2003). They were off by a mean of 0.28 eV, or 99% of their measured size, and 3 of the 6 over 0.3 eV had the right sign. No barrier, binding, substitution energy or vacancy's energy was checked by itself. Sites differ, and one guest's barriers in one host scatter by a median 60% of their mean."], "members": [{"member": "Li"}, {"member": "Be"}, {"member": "B"}, {"member": "Na"}, {"member": "Mg"}, {"member": "Al"}, {"member": "Si"}, {"member": "P"}, {"member": "K"}, {"member": "Ti"}, {"member": "V"}, {"member": "Cr"}, {"member": "Mn"}, {"member": "Fe"}, {"member": "Co"}, {"member": "Ni"}, {"member": "Cu"}, {"member": "Zn"}, {"member": "Ga"}, {"member": "Ge"}, {"member": "Y"}, {"member": "Zr"}, {"member": "Nb"}, {"member": "Mo"}, {"member": "Ru"}, {"member": "Rh"}, {"member": "Pd"}, {"member": "Ag"}, {"member": "In"}, {"member": "Sn"}, {"member": "Sb"}, {"member": "La"}, {"member": "Hf"}, {"member": "Ta"}, {"member": "Re"}, {"member": "Ir"}, {"member": "Pt"}, {"member": "Au"}, {"member": "Bi"}]}]}